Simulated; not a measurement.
{"material": "Rh(001) on MgSiN₂(100) (β-NaFeO₂ structure)", "family": "metal films on covalent crystals", "design": {"metal": "Rh(001)", "substrate": "MgSiN2(100)"}, "interface": "Rh(001) on MgSiN₂(100) (β-NaFeO₂ structure)", "metal_structure": "fcc", "model": "A clean film on a clean face, at 0 K. It is strained to a common cell with at least six of its atoms to a layer, and never to a smaller one or a multiple of that, even where the two lattices match, so it usually meets the face at many different sites. The work of adhesion is the work to part them, or twice the metal's surface energy if that is less. The contact angle follows from it by the Young–Dupré equation.", "method": "r²SCAN+rVV10 with PAW at 450 eV, in the DFT code. The learned potential PET-MAD searched for the face's reconstruction and the film's placing, and DFT relaxed the lowest that it found, with the ceramic's lower half held and the film's outer layers rigid. There is no dipole correction. Each material's crystal and surface energy, and an insulator's band edges, were calculated once beforehand, and aren't among this design's timed runs.", "check_against_measurements": {"summary": "This method failed its check. The work of adhesion was compared with published wetting, mostly read at second hand. Nearly all is of liquid drops, whose works were divided by 0.78, the median ratio of the liquids' measured tensions to the calculated surface energies. On 27 pairs, changes were 0.65 J/m² off, where 0.45 was allowed and predicting none gives 0.61, and the values were 0.7 J/m² too high on average, perhaps because the measured faces were oxidised. Changes of metal on one crystal were 0.44 off, against 0.70, and changes of crystal 0.92, against 0.36. The angle was not scored, and the height and the barrier are unchecked. Only six of the listed crystals were compared, and no film of Sb, Bi or a compound.", "properties": {}}, "work_of_adhesion_J_per_m2": 2.86, "work_to_part_J_per_m2": 2.86, "work_to_part_before_sides_relax_J_per_m2": 4.07, "work_to_part_by_PET_MAD_J_per_m2": 2.29, "given_back_as_sides_relax_J_per_m2": {"film": 0.1, "ceramic": 1.11}, "contact_angle_degrees": 94, "metal_surface_energy_J_per_m2": 3.08, "ceramic_surface_energy_mean_of_both_faces_J_per_m2": 2.28, "first_layer_above_highest_ceramic_atom_angstrom": 1.69, "first_layer_to_nearest_ceramic_atom": {"Rh–N": {"least_angstrom": 2.04, "mean_angstrom": 2.44, "film_atoms": 9, "film_atoms_near_the_least": 5, "near_means_within_angstrom": 0.35}, "Rh–Mg": {"least_angstrom": 2.58, "mean_angstrom": 2.85, "film_atoms": 9, "film_atoms_near_the_least": 7, "near_means_within_angstrom": 0.35}, "Rh–Si": {"least_angstrom": 2.42, "mean_angstrom": 2.82, "film_atoms": 9, "film_atoms_near_the_least": 5, "near_means_within_angstrom": 0.35}}, "in_the_top_angstrom_of_a_cell_of_the_bare_face": "3 N, 2 Mg and 2 Si", "area_angstrom2": 64.2, "film_principal_strains": [0.0419, -0.0464], "angle_as_laid_between_film_shortest_in_plane_bond_and_face_shortest_repeat_degrees": 32.9, "k_mesh": [3, 3, 1], "electron_barrier_with_HSE06_edges_eV": 3.34, "ceramic_HSE06_gap_on_its_mesh_eV": 5.58, "barrier_range_over_the_middle_atoms_eV": 0.63, "barrier_definition": "The bulk's HSE06 conduction edge, lined up on the electrostatic potential at the slab's middle atoms, less the slab's r²SCAN+rVV10 Fermi level. The range is the span of those atoms' line-ups. That span is between single sites of a thin, relaxed slab, and isn't the mean's error. In 173 test designs the innermost atoms alone moved the mean by at most about 0.25 eV.", "bulk_HSE06_and_r2SCAN_edges_seconds_on_16_CPUs": 57, "crystals": ["MgSiN₂ is indexed in Pna21, with a = 5.263 Å, b = 6.444 Å, c = 4.979 Å, as DFT relaxed it. It started from the Materials Project's entry mp-3677, which PET-MAD relaxed first."], "structure_relaxed_by_PET_MAD": {"cell_angstrom": [[-6.444, 4.979, 0.0], [-6.444, -4.979, 0.0], [0.0, 0.0, 27.603]], "elements": ["N", "N", "Mg", "Mg", "Si", "Si", "N", "N", "N", "N", "Si", "Si", "Mg", "Mg", "N", "N", "N", "N", "Mg", "Mg", "Si", "Si", "N", "N", "N", "N", "Si", "Si", "Mg", "Mg", "N", "N", "N", "N", "Mg", "Mg", "Si", "Si", "N", "N", "N", "N", "Si", "Si", "Mg", "Mg", "N", "N", "N", "N", "Mg", "Mg", "Si", "Si", "N", "N", "N", "N", "Si", "Si", "Mg", "Mg", "N", "N", "Rh", "Rh", "Rh", "Rh", "Rh", "Rh", "Rh", "Rh", "Rh", "Rh", "Rh", "Rh", "Rh", "Rh", "Rh", "Rh", "Rh", "Rh", "Rh", "Rh", "Rh", "Rh", "Rh", "Rh", "Rh", "Rh", "Rh", "Rh", "Rh", "Rh", "Rh", "Rh", "Rh", "Rh", "Rh", "Rh"], "positions_angstrom": [[-11.943, -0.466, 5.5], [-5.499, -0.466, 5.5], [-5.625, 2.503, 5.537], [-5.625, -2.476, 5.537], [-8.925, -2.378, 6.056], [-8.925, 2.601, 6.056], [-9.052, -0.76, 5.852], [-2.608, -0.76, 5.852], [-3.867, 1.714, 6.28], [-10.311, 1.714, 6.28], [-4.124, -0.045, 6.349], [-10.567, -0.045, 6.349], [-7.215, -0.059, 6.391], [-0.771, -0.059, 6.391], [-7.428, -2.954, 6.592], [-7.428, 2.024, 6.592], [-10.654, -0.424, 8.116], [-4.21, -0.424, 8.116], [-4.063, 2.438, 8.281], [-4.063, -2.541, 8.281], [-7.239, -2.474, 8.318], [-7.239, 2.505, 8.318], [-7.064, -0.756, 8.411], [-7.064, 4.223, 8.411], [-5.841, 1.727, 8.925], [-5.841, -3.252, 8.925], [-5.635, 0.001, 9.025], [-12.079, 0.001, 9.025], [-8.874, -0.06, 9.099], [-2.43, -0.06, 9.099], [-8.664, -2.935, 9.228], [-8.664, 2.043, 9.228], [-11.912, -0.433, 10.728], [-5.453, -0.444, 10.708], [-5.647, 2.443, 10.863], [-5.687, -2.548, 10.868], [-8.87, -2.495, 10.944], [-8.855, 2.5, 10.936], [-9.054, -0.765, 11.033], [-2.596, -0.754, 11.052], [-3.849, 1.731, 11.586], [-10.293, 1.733, 11.527], [-4.043, -0.005, 11.644], [-10.482, 0.007, 11.63], [-7.238, -0.055, 11.715], [-0.802, -0.067, 11.808], [-7.482, -2.952, 11.934], [-7.414, 2.068, 11.882], [-10.679, -0.424, 13.317], [-4.281, -0.521, 13.288], [-4.014, 2.45, 13.577], [-4.144, -2.633, 13.496], [-7.333, -2.485, 13.638], [-7.247, 2.45, 13.598], [-7.085, -0.759, 13.637], [-7.043, 4.181, 13.803], [-5.822, 1.683, 14.25], [-5.921, -3.285, 14.243], [-5.631, -0.074, 14.306], [-12.02, -0.014, 14.356], [-8.88, 0.031, 14.372], [-2.582, -0.598, 14.425], [-8.735, -2.774, 14.665], [-8.763, 2.116, 14.337], [-13.57, -0.696, 16.267], [-15.895, 1.048, 16.307], [-17.631, -0.973, 16.375], [-19.038, -3.146, 16.354], [-18.122, 2.46, 16.211], [-19.78, 0.532, 16.529], [-21.29, -1.604, 16.397], [-15.432, -2.749, 16.379], [-23.598, -0.036, 16.411], [-12.272, -0.216, 18.419], [-14.348, 1.415, 18.332], [-15.711, -0.817, 18.209], [-17.236, -3.002, 18.271], [-16.584, 3.093, 18.293], [-17.853, 0.823, 18.277], [-19.407, -1.345, 18.293], [-20.059, 2.493, 18.279], [-21.588, 0.302, 18.278], [-14.01, -0.513, 20.209], [-16.158, 1.147, 20.209], [-17.59, -1.066, 20.209], [-19.022, -3.279, 20.209], [-18.306, 2.806, 20.209], [-19.738, 0.593, 20.209], [-21.17, -1.619, 20.209], [-15.442, -2.726, 20.209], [-23.318, 0.04, 20.209], [-12.22, -0.236, 22.103], [-14.368, 1.423, 22.103], [-15.8, -0.79, 22.103], [-17.232, -3.002, 22.103], [-16.516, 3.083, 22.103], [-17.948, 0.87, 22.103], [-19.38, -1.343, 22.103], [-20.096, 2.53, 22.103], [-21.528, 0.317, 22.103]]}, "structure_relaxed_by_DFT": {"cell_angstrom": [[-6.444, 4.979, 0.0], [-6.444, -4.979, 0.0], [0.0, 0.0, 27.603]], "elements": ["N", "N", "Mg", "Mg", "Si", "Si", "N", "N", "N", "N", "Si", "Si", "Mg", "Mg", "N", "N", "N", "N", "Mg", "Mg", "Si", "Si", "N", "N", "N", "N", "Si", "Si", "Mg", "Mg", "N", "N", "N", "N", "Mg", "Mg", "Si", "Si", "N", "N", "N", "N", "Si", "Si", "Mg", "Mg", "N", "N", "N", "N", "Mg", "Mg", "Si", "Si", "N", "N", "N", "N", "Si", "Si", "Mg", "Mg", "N", "N", "Rh", "Rh", "Rh", "Rh", "Rh", "Rh", "Rh", "Rh", "Rh", "Rh", "Rh", "Rh", "Rh", "Rh", "Rh", "Rh", "Rh", "Rh", "Rh", "Rh", "Rh", "Rh", "Rh", "Rh", "Rh", "Rh", "Rh", "Rh", "Rh", "Rh", "Rh", "Rh", "Rh", "Rh", "Rh", "Rh"], "positions_angstrom": [[-11.943, -0.466, 5.5], [-5.499, -0.466, 5.5], [-5.625, 2.503, 5.537], [-5.625, -2.476, 5.537], [-8.925, -2.378, 6.056], [-8.925, 2.601, 6.056], [-9.052, -0.76, 5.852], [-2.608, -0.76, 5.852], [-3.867, 1.714, 6.28], [-10.311, 1.714, 6.28], [-4.124, -0.045, 6.349], [-10.567, -0.045, 6.349], [-7.215, -0.059, 6.391], [-0.771, -0.059, 6.391], [-7.428, -2.954, 6.592], [-7.428, 2.024, 6.592], [-10.654, -0.424, 8.116], [-4.21, -0.424, 8.116], [-4.063, 2.438, 8.281], [-4.063, -2.541, 8.281], [-7.239, -2.474, 8.318], [-7.239, 2.505, 8.318], [-7.064, -0.756, 8.411], [-7.064, 4.223, 8.411], [-5.841, 1.727, 8.925], [-5.841, -3.252, 8.925], [-5.635, 0.001, 9.025], [-12.079, 0.001, 9.025], [-8.874, -0.06, 9.099], [-2.43, -0.06, 9.099], [-8.664, -2.935, 9.228], [-8.664, 2.043, 9.228], [-11.91, -0.439, 10.723], [-5.449, -0.456, 10.702], [-5.641, 2.449, 10.852], [-5.68, -2.557, 10.861], [-8.868, -2.497, 10.94], [-8.848, 2.495, 10.935], [-9.047, -0.766, 11.034], [-2.59, -0.757, 11.051], [-3.852, 1.73, 11.585], [-10.286, 1.723, 11.526], [-4.04, -0.006, 11.629], [-10.483, -0.006, 11.631], [-7.226, -0.052, 11.71], [-0.789, -0.079, 11.819], [-7.476, -2.969, 11.914], [-7.396, 2.064, 11.88], [-10.692, -0.47, 13.3], [-4.286, -0.505, 13.266], [-4.043, 2.418, 13.591], [-4.153, -2.62, 13.482], [-7.32, -2.5, 13.611], [-7.262, 2.451, 13.6], [-7.061, -0.778, 13.62], [-7.045, 4.176, 13.816], [-5.883, 1.664, 14.362], [-5.914, -3.327, 14.203], [-5.61, -0.107, 14.324], [-11.995, -0.06, 14.395], [-8.886, 0.005, 14.308], [-2.597, -0.557, 14.392], [-8.724, -2.744, 14.647], [-8.782, 2.103, 14.298], [-13.763, -0.57, 16.329], [-15.977, 1.151, 16.261], [-17.55, -0.973, 16.381], [-18.89, -3.199, 16.294], [-18.154, 2.738, 16.214], [-19.686, 0.612, 16.411], [-21.143, -1.595, 16.341], [-15.393, -2.701, 16.329], [-23.354, 0.048, 16.449], [-12.155, -0.219, 18.327], [-14.242, 1.415, 18.234], [-15.677, -0.765, 18.207], [-17.153, -2.978, 18.234], [-16.458, 3.111, 18.244], [-17.806, 0.882, 18.226], [-19.324, -1.306, 18.229], [-20.014, 2.545, 18.242], [-21.452, 0.323, 18.244], [-13.92, -0.495, 20.147], [-16.068, 1.165, 20.147], [-17.5, -1.048, 20.147], [-18.932, -3.261, 20.147], [-18.216, 2.824, 20.147], [-19.648, 0.612, 20.147], [-21.08, -1.601, 20.147], [-15.352, -2.707, 20.147], [-23.228, 0.058, 20.147], [-12.13, -0.218, 22.041], [-14.278, 1.442, 22.041], [-15.71, -0.771, 22.041], [-17.142, -2.984, 22.041], [-16.426, 3.101, 22.041], [-17.858, 0.888, 22.041], [-19.29, -1.324, 22.041], [-20.006, 2.548, 22.041], [-21.438, 0.335, 22.041]]}, "run_times": ["search of a film's placings with PET-MAD (100 atoms): 58 s on 16 vCPUs (Intel Xeon).", "r²SCAN+rVV10 relaxation of a slab, 5 runs (36 to 100 atoms): 26 to 347 s each on 16 vCPUs (AMD EPYC, Intel Xeon).", "r²SCAN+rVV10 levels of a slab (100 atoms): 86 s on 16 vCPUs (Intel Xeon)."]}